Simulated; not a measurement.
{"material": "amorphous SiO₂/largely crystalline HfO₂ with an oxide layer of 75% Nb and 25% Li", "family": "dipole layers between amorphous silica and largely crystalline hafnia", "design": {"dopant": "Li", "codopant": "Nb", "share": 75}, "added_cations_1e14_per_cm2": {"Li": 1.81, "Nb": 5.44}, "method": "Learned potentials made this structure. NEP89 quenched the two films, and PET-MAD relaxed them, and then, with every mass set to 25 u, melted the middle of the stack at 5000 K, held it at 3200 K for 4.5 ps, cooled it to 1400 K in 9 ps and then to 100 K, and relaxed it. r²SCAN at 500 eV (PAW, Γ point, dipole correction) then relaxed it for up to 12 steps, towards 0.12 eV/Å. Atoms tagged 0 stayed where the potentials put them, and those tagged 2 moved as one body. The undoped stacks' and crystalline oxides' values were calculated beforehand in the DFT code, with the same PAW files. A threshold shift is the vacuum step of a blank, which is the same stack with a layer of HfO₂, less this stack's.", "check_against_measurements": "This method missed its check: for six elements, differences between mean shifts were 0.32 V off, where 0.25 was allowed and predicting no change gives 0.44. That supports a large change's direction, and not its size. The other quantities are unchecked. No measured shift was compared for Li. No measured shift was compared for Nb.", "limits": "There is no silicon channel, gate metal or fixed charge, and the layer was put at the interface by hand. The potentials have no explicit long-range electrostatics. PET-MAD's energies favour large dipoles more than r²SCAN's do, so it probably exaggerates differences between layers. The slab's free faces can set its gap. The melt's height is fixed by an assumed volume for each oxide, which the added thickness mostly repeats.", "note": "This is one small glass. Its step scatters from glass to glass by 0.6 to 1.2 V, depending on the layer, so only the mean of many is a prediction. A state's shares are as the DFT code divides it among the atoms, and another division would give other shares.", "zero_of_the_shifts": "The blank only adds HfO₂ to HfO₂, which should shift nothing, yet its vacuum step lies 0.26 ± 0.05 V from that of the stack with no layer, for an unknown cause. So the zero of these shifts is unsure by about that much, and those from the blank were mostly more negative than the measured ones.", "threshold_shift_of_all_cells_V": {"mean": -0.38, "standard_error": 0.066, "cells": 128, "mean_from_the_stack_with_no_layer": -0.116}, "r2SCAN": {"vacuum_step_hafnia_less_silica_eV": -1.417, "slab_gap_eV": 3.281, "highest_filled_state_shares": {"O": 0.95, "Si": 0.0, "Hf": 0.04, "Nb": 0.0, "Li": 0.01}, "lowest_empty_state_shares": {"O": 0.32, "Si": 0.01, "Hf": 0.02, "Nb": 0.65, "Li": 0.0}, "threshold_shift_V": 0.315, "largest_force_left_eV_per_angstrom": 0.095, "dopants": {"Li": {"effective_coordination_number": 3.97, "oxygen_bond_angstrom": 2.036, "share_of_its_oxygens_on_Si": 0.0, "share_of_its_oxygens_on_Hf": 1.0}, "Nb": {"effective_coordination_number": 4.67, "oxygen_bond_angstrom": 1.917, "share_of_its_oxygens_on_Si": 0.38, "share_of_its_oxygens_on_Hf": 0.38}}, "Si_O_Si_bridges": 42, "oxygens_on_one_Si": 12, "O_O_bonds": 0}, "structure_from_the_learned_potentials": {"cell_angstrom": [10.5, 10.5, 29.0], "elements": "O Si O Si O O Si Si O Si O Si O O O O Si O O O O Si Si O O O Si O O O O O Si O O O O Si O O O O Si O O Si Si Si O O O Si O O Si O O O O O O Si Si O O O O O Si Si Si Si O O O O O Hf O Hf O Hf O O O O Hf O O O Hf O O O Hf Hf O O O O O Hf O O O Hf O O O O O Hf Hf Hf Hf Hf Hf O O Hf O O O O Hf Hf O Hf O O Hf O Hf O O O O Hf Hf Hf O O O O O O Nb Nb O O O Li O Li O Nb O Nb O O O O O O Nb O Nb O", "tags": "110001111000001110101000011001101010100010010100000011001001111111111100121211121111221212211211111221221222122112122122212212122222111122121211111111111111111111111111", "positions_angstrom": [[0.757, 3.665, 17.175], [6.54, 1.499, 12.656], [5.775, 4.204, 5.438], [0.482, 7.724, 6.082], [7.397, 4.171, 7.448], [2.779, 3.538, 9.837], [5.493, 9.944, 10.622], [9.781, 6.246, 13.785], [5.659, 0.297, 11.969], [7.151, 4.893, 6.001], [1.87, 5.605, 8.317], [2.647, 4.184, 8.327], [4.549, 8.046, 6.339], [10.038, 4.964, 7.313], [7.146, 2.596, 9.545], [3.165, 2.96, 12.518], [6.194, 6.943, 9.756], [0.224, 9.252, 5.537], [7.669, 7.61, 9.525], [6.677, 8.81, 7.452], [8.278, 6.431, 14.379], [1.114, 0.074, 5.99], [10.056, 5.0, 5.682], [2.691, 8.866, 8.243], [0.391, 0.531, 7.358], [1.051, 4.27, 11.594], [2.129, 3.093, 11.275], [0.072, 7.45, 7.657], [1.223, 1.496, 5.209], [10.242, 5.852, 9.819], [1.436, 1.63, 11.278], [8.544, 4.627, 5.177], [2.806, 9.033, 9.851], [0.797, 4.043, 5.201], [3.043, 6.908, 17.919], [3.434, 2.932, 5.493], [6.769, 10.218, 9.655], [5.918, 7.465, 6.97], [4.088, 4.281, 7.592], [10.306, 6.548, 5.199], [10.492, 4.924, 14.412], [8.363, 1.619, 7.543], [0.286, 5.98, 8.338], [9.155, 3.679, 10.804], [2.669, 10.062, 6.043], [4.148, 5.207, 15.852], [9.507, 0.617, 8.165], [7.537, 9.067, 8.798], [5.611, 6.534, 8.263], [2.092, 7.518, 6.03], [8.942, 9.605, 8.27], [4.738, 3.371, 6.396], [7.911, 1.631, 11.809], [9.55, 1.286, 9.682], [7.131, 2.637, 7.933], [1.788, 3.089, 7.455], [9.581, 5.917, 12.225], [5.706, 2.26, 7.166], [6.842, 6.506, 6.034], [5.3, 2.327, 19.388], [4.001, 10.158, 10.061], [8.476, 2.27, 10.441], [4.421, 3.757, 13.153], [5.729, 2.898, 12.719], [4.552, 4.067, 14.74], [5.595, 8.287, 10.709], [5.748, 5.897, 10.842], [3.184, 7.673, 10.68], [1.15, 0.106, 11.749], [10.142, 4.902, 11.117], [1.808, 2.898, 5.817], [3.081, 8.616, 6.677], [2.043, 0.416, 20.189], [2.006, 9.01, 23.819], [0.864, 0.845, 17.743], [5.506, 9.008, 23.814], [5.485, 7.567, 18.79], [10.396, 7.282, 19.671], [10.476, 8.723, 18.171], [3.757, 2.61, 23.381], [8.934, 3.636, 16.457], [2.162, 5.034, 17.971], [5.032, 6.607, 15.8], [7.431, 5.273, 18.063], [3.759, 4.08, 21.99], [7.259, 4.078, 21.999], [6.1, 3.711, 18.108], [2.015, 6.567, 23.763], [1.642, 2.323, 15.294], [0.256, 4.083, 22.002], [7.256, 2.606, 23.385], [0.317, 7.465, 14.05], [8.031, 9.08, 13.995], [9.006, 6.566, 23.77], [3.878, 0.721, 19.37], [0.254, 1.208, 19.688], [0.283, 5.88, 18.298], [8.418, 8.022, 19.458], [2.69, 2.99, 18.622], [2.01, 3.758, 23.81], [7.26, 1.353, 21.799], [6.64, 0.637, 16.081], [3.765, 6.608, 21.804], [0.249, 1.357, 21.804], [3.74, 0.989, 17.278], [5.509, 5.197, 22.287], [0.254, 9.328, 22.005], [7.259, 6.606, 21.808], [5.566, 5.145, 20.147], [3.755, 9.328, 21.998], [9.004, 3.757, 23.818], [9.365, 4.271, 18.421], [3.439, 7.371, 19.833], [3.758, 7.859, 23.391], [4.446, 8.222, 17.052], [0.256, 7.861, 23.398], [9.006, 5.198, 22.294], [1.682, 8.077, 20.135], [5.508, 1.314, 23.751], [7.257, 7.858, 23.395], [3.755, 1.353, 21.799], [8.998, 0.282, 20.031], [7.259, 9.325, 22.0], [5.508, 6.564, 23.764], [8.62, 9.188, 17.755], [0.255, 2.61, 23.389], [4.427, 4.581, 17.364], [5.508, 10.442, 22.282], [0.259, 6.609, 21.813], [9.004, 9.009, 23.823], [2.005, 10.445, 22.287], [5.504, 3.756, 23.811], [7.015, 6.494, 19.594], [5.508, 10.449, 20.244], [10.148, 10.46, 12.377], [8.993, 5.533, 20.14], [2.005, 1.318, 23.755], [9.005, 10.446, 22.288], [7.099, 1.186, 19.707], [2.01, 5.199, 22.288], [2.5, 5.434, 20.0], [9.003, 1.315, 23.762], [6.224, 2.443, 16.641], [3.624, 9.311, 18.636], [7.791, 7.878, 16.579], [10.417, 3.059, 19.566], [4.46, 6.988, 12.055], [10.393, 3.356, 15.379], [5.706, 9.296, 15.796], [3.085, 7.555, 13.372], [7.851, 2.863, 18.965], [1.732, 9.209, 17.822], [8.59, 0.108, 16.107], [3.885, 3.919, 20.072], [0.337, 9.951, 14.928], [9.372, 0.12, 14.159], [2.728, 8.785, 15.891], [2.163, 1.975, 17.058], [7.024, 0.016, 18.07], [2.114, 10.029, 12.956], [1.428, 9.659, 10.444], [4.145, 5.24, 12.554], [2.548, 5.323, 15.938], [5.763, 7.556, 13.298], [7.01, 7.807, 14.8], [7.009, 1.026, 14.122], [1.86, 8.623, 14.258], [9.649, 2.002, 14.281]]}, "structure_after_r2SCAN": {"cell_angstrom": [10.5, 10.5, 29.0], "elements": "O Si O Si O O Si Si O Si O Si O O O O Si O O O O Si Si O O O Si O O O O O Si O O O O Si O O O O Si O O Si Si Si O O O Si O O Si O O O O O O Si Si O O O O O Si Si Si Si O O O O O Hf O Hf O Hf O O O O Hf O O O Hf O O O Hf Hf O O O O O Hf O O O Hf O O O O O Hf Hf Hf Hf Hf Hf O O Hf O O O O Hf Hf O Hf O O Hf O Hf O O O O Hf Hf Hf O O O O O O Nb Nb O O O Li O Li O Nb O Nb O O O O O O Nb O Nb O", "tags": "110001111000001110101000011001101010100010010100000011001001111111111100121211121111221212211211111221221222122112122122212212122222111122121211111111111111111111111111", "positions_angstrom": [[0.676, 3.479, 17.079], [6.512, 1.439, 12.63], [5.775, 4.204, 5.438], [0.482, 7.724, 6.082], [7.397, 4.171, 7.448], [2.746, 3.502, 9.824], [5.454, 9.91, 10.606], [9.696, 6.142, 13.766], [5.616, 0.25, 11.955], [7.151, 4.893, 6.001], [1.87, 5.605, 8.317], [2.647, 4.184, 8.327], [4.549, 8.046, 6.339], [10.038, 4.964, 7.313], [7.123, 2.57, 9.538], [3.137, 2.849, 12.47], [6.188, 6.938, 9.76], [0.224, 9.252, 5.537], [7.657, 7.615, 9.534], [6.677, 8.81, 7.452], [8.186, 6.303, 14.352], [1.114, 0.074, 5.99], [10.056, 5.0, 5.682], [2.691, 8.866, 8.243], [0.391, 0.531, 7.358], [1.013, 4.205, 11.581], [2.083, 3.025, 11.249], [0.072, 7.45, 7.657], [1.223, 1.496, 5.209], [10.234, 5.82, 9.81], [1.372, 1.568, 11.26], [8.544, 4.627, 5.177], [2.77, 9.008, 9.846], [0.797, 4.043, 5.201], [2.946, 6.736, 17.832], [3.434, 2.932, 5.493], [6.73, 10.197, 9.645], [5.918, 7.465, 6.97], [4.088, 4.281, 7.592], [10.306, 6.548, 5.199], [10.393, 4.806, 14.369], [8.363, 1.619, 7.543], [0.286, 5.98, 8.338], [9.122, 3.649, 10.784], [2.669, 10.062, 6.043], [4.065, 5.068, 15.786], [9.507, 0.617, 8.165], [7.537, 9.067, 8.798], [5.611, 6.534, 8.263], [2.092, 7.518, 6.03], [8.942, 9.605, 8.27], [4.738, 3.371, 6.396], [7.885, 1.572, 11.79], [9.535, 1.266, 9.683], [7.131, 2.637, 7.933], [1.788, 3.089, 7.455], [9.529, 5.871, 12.194], [5.706, 2.26, 7.166], [6.842, 6.506, 6.034], [5.196, 2.152, 19.302], [3.957, 10.131, 10.072], [8.45, 2.238, 10.437], [4.385, 3.672, 13.076], [5.714, 2.843, 12.661], [4.505, 3.971, 14.658], [5.548, 8.255, 10.698], [5.765, 5.861, 10.824], [3.133, 7.627, 10.636], [1.088, 0.038, 11.727], [10.117, 4.861, 11.099], [1.808, 2.898, 5.817], [3.081, 8.616, 6.677], [1.943, 0.236, 20.106], [1.902, 8.807, 23.729], [0.76, 0.662, 17.658], [5.402, 8.805, 23.725], [5.381, 7.396, 18.731], [10.297, 7.083, 19.584], [10.381, 8.529, 18.096], [3.653, 2.408, 23.291], [8.849, 3.45, 16.38], [2.063, 4.853, 17.874], [4.94, 6.47, 15.742], [7.337, 5.102, 17.973], [3.655, 3.877, 21.9], [7.154, 3.876, 21.909], [5.998, 3.54, 18.029], [1.911, 6.364, 23.673], [1.538, 2.163, 15.2], [0.152, 3.88, 21.912], [7.151, 2.403, 23.295], [0.211, 7.367, 14.058], [7.938, 8.954, 13.954], [8.901, 6.363, 23.68], [3.771, 0.545, 19.285], [0.154, 1.011, 19.601], [0.178, 5.691, 18.206], [8.32, 7.829, 19.379], [2.598, 2.796, 18.52], [1.906, 3.556, 23.721], [7.156, 1.151, 21.709], [6.542, 0.483, 16.019], [3.66, 6.406, 21.715], [0.144, 1.154, 21.714], [3.632, 0.79, 17.183], [5.405, 4.995, 22.197], [0.15, 9.126, 21.915], [7.155, 6.404, 21.718], [5.473, 4.949, 20.056], [3.651, 9.126, 21.908], [8.9, 3.555, 23.729], [9.267, 4.08, 18.342], [3.333, 7.179, 19.746], [3.653, 7.657, 23.302], [4.35, 8.076, 16.992], [0.152, 7.659, 23.308], [8.902, 4.996, 22.205], [1.578, 7.873, 20.066], [5.403, 1.112, 23.661], [7.152, 7.656, 23.305], [3.651, 1.151, 21.709], [8.889, 0.082, 19.912], [7.154, 9.123, 21.91], [5.404, 6.362, 23.674], [8.53, 9.052, 17.721], [0.15, 2.408, 23.299], [4.344, 4.437, 17.289], [5.403, 10.239, 22.192], [0.154, 6.406, 21.723], [8.9, 8.807, 23.733], [1.9, 10.243, 22.198], [5.4, 3.554, 23.722], [6.912, 6.311, 19.505], [5.403, 10.274, 20.157], [10.084, 10.357, 12.337], [8.892, 5.338, 20.056], [1.9, 1.116, 23.666], [8.9, 10.243, 22.198], [6.987, 1.018, 19.627], [1.905, 4.996, 22.199], [2.402, 5.233, 19.902], [8.898, 1.113, 23.672], [6.106, 2.282, 16.556], [3.513, 9.134, 18.574], [7.664, 7.763, 16.537], [10.322, 2.856, 19.462], [4.388, 6.903, 12.004], [10.302, 3.212, 15.294], [5.59, 9.158, 15.718], [2.979, 7.43, 13.305], [7.744, 2.69, 18.883], [1.617, 9.052, 17.708], [8.508, -0.033, 16.06], [3.791, 3.736, 19.981], [0.272, 9.844, 14.882], [9.288, -0.021, 14.118], [2.636, 8.645, 15.827], [2.061, 1.785, 16.956], [6.906, -0.143, 17.989], [2.05, 9.94, 12.923], [1.373, 9.614, 10.408], [4.086, 5.134, 12.442], [2.463, 5.153, 15.85], [5.652, 7.473, 13.264], [6.917, 7.676, 14.76], [6.959, 0.921, 14.082], [1.77, 8.508, 14.2], [9.547, 1.861, 14.21]]}, "run_times": ["melt and quench of 2 cells with the learned potential PET-MAD, 64 runs (168 atoms): 2,368 to 6,025 s each on 4 vCPUs (AMD EPYC, Intel Xeon).", "r²SCAN relaxation, 128 runs (168 atoms): 86 to 1,017 s each on 16 vCPUs (AMD EPYC, Intel Xeon).", "HSE06 single point, 4 runs (168 atoms): 381 to 480 s each on 16 vCPUs (AMD EPYC)."]}